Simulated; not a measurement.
{"formula": "Zr5Ni2Ir", "space_group": "I4/mcm", "property": "electric field gradients and quadrupole couplings", "method": {"name": "r²SCAN", "program": "our DFT code", "known_error": "These runs use's own PAW data, which differ from the ground state's."}, "notes": ["The gradients are for atoms at rest. Vzz is the tensor's principal value of largest size. A coupling is the size of eQVzz/h, for the isotope's tabulated quadrupole moment Q (Stone, IAEA, INDC(NDS)-0833, 2021). A site's number counts its element's sites in the structure's order.", "Spin–orbit coupling is left out, which can move the gradients at and beside Ir. In our tests it moved some heavy elements' by next to nothing, and Bi's in Bi₂Se₃ by over half."], "caution": "Some of these results are doubtful; see the notes after them.", "values": {"sites": {"Zr1": {"Vzz_1e21_V_per_m2": 3.67, "asymmetry": 0.0, "isotope": "91Zr", "quadrupole_coupling_size_MHz": 15.6, "highest_NQR_line_MHz": 4.68}, "Zr2": {"Vzz_1e21_V_per_m2": 5.24, "asymmetry": 0.12, "isotope": "91Zr", "quadrupole_coupling_size_MHz": 22.3, "highest_NQR_line_MHz": 6.68}, "Ni": {"Vzz_1e21_V_per_m2": 5.41, "asymmetry": 0.51, "isotope": "61Ni", "quadrupole_coupling_size_MHz": 21.2, "highest_NQR_line_MHz": 11.0}, "Ir": {"Vzz_1e21_V_per_m2": -7.58, "asymmetry": 0.0, "Vzz_axis": "along c", "isotope": "191Ir", "quadrupole_coupling_size_MHz": 150, "highest_NQR_line_MHz": 74.8}}}, "structure": {"cell": {"a": 6.542, "c": 13.947}, "sites": [["Zr", "4c", 0, 0, 0], ["Zr", "16l", 0.1707, 0.6707, 0.1496], ["Ni", "8h", 0.372, 0.872, 0], ["Ir", "4a", 0, 0, 0.25]], "relaxed_in": "r²SCAN", "starting_structure": "a calculated one from the Alexandria database"}, "ground_state": {"method": "r²SCAN", "program": "our DFT code", "energy_above_hull_meV_per_atom": 33, "magnetic_order": "none"}, "notes_on_the_results": {"notes": ["By Löwdin's projections in our DFT code, Ir's d orbitals hold 7.94 electrons, and dxy + dx²−y² − (dxz + dyz)/2 − dz² is 0.00, with z along the axis of Vzz. These counts move charge from anions to cations, so they compare only between sites with like neighbours, and to about 0.03 electron. A positive imbalance makes Vzz more positive, but uneven p orbitals, which aren't counted, often outweigh it.", "The gradient at Ir is less sure than the known error says.", "The gradient at Ni is less sure than the known error says. In our repeats of gradients over 0.3 × 10²¹ V/m² that passed our other checks, our DFT code's and VASP's sizes differed by over a quarter at 17 of 48 sites of Ni, against 4% of the sites of most other elements.", "At Zr1, Zr2 and Ni, a coarser mesh of k-points may change the gradient by up to a quarter, or by 0.04 × 10²¹ V/m² where it is small."]}, "run_times": {"this_property": ["Our DFT code, r²SCAN single point with electric field gradients (16 atoms, 600 k-points): 31 s on 4 vCPUs (AMD EPYC).", "Our DFT code, r²SCAN single point with electric field gradients on a coarser k-mesh as a check (16 atoms, 288 k-points): 62 s on 4 vCPUs (Intel Xeon).", "Our DFT code, r²SCAN single point (16 atoms, 288 k-points): 33 s on 4 vCPUs (AMD EPYC).", "Together these used 8.4 vCPU-minutes."]}}